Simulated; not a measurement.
{"material": "Ba3Al2Ge2", "space_group": "Immm (71)", "method": "Plane-wave PAW DFT in our DFT code, on a perfect, fully ordered crystal, which may really be disordered, or stable only at another pressure or temperature. The main method, r²SCAN, relaxed it at 0 K within its space group, and searched its primitive cell for a lower electronic or magnetic state. Its Fermi surface is in r²SCAN, PBEsol, LAK (the meta-GGA of Lebeda, Aschebrock and Kümmel), HSE06 and r²SCAN with spin–orbit coupling, all from that structure and any moments, with no further search. Spin–orbit coupling is left out unless it's named. The interpolated bands were cut into sheets at a row of energies, for a thermal mean at 295 K, and Chambers's formula was summed over the electrons' semiclassical orbits on them, without magnetic breakdown. Except in any section on phonons, the scattering isn't calculated. Every state is assumed to have either the same mean free path λ or the same relaxation time, whose size then cancels from the weak-field Hall coefficient. The Hall tensors for assumed scattering in r²SCAN, PBEsol, LAK, HSE06 and r²SCAN with spin–orbit coupling, at 295 and 0 K, and any bands' parts of them, come instead from further runs, in which our own code summed the weak-field limit of Chambers's formula over the sheets' triangles, with no orbits. Those sheets were cut at the usual accuracy.", "definitions": "The Hall tensor R is that of E = (R B) × J, and is negative for electrons. Its mean is a third of its trace. The Hall density is 1/|eR|, from that mean, and counts the carriers only for a single round pocket. ρλ is the resistivity times an equal path, and its mean is that of the mean conductivity. The Hall mobility is the size of the mean R over the mean resistivity, so in an anisotropic metal it mixes directions. It's left out where the anisotropy is extreme, or puts it above the mobility for every choice of axes. The ballistic conductance is per area of the named plane. x lies along a, y in the plane of a and b, and z at right angles to both.", "tests": "Our tests, as shares of a Hall tensor's largest component (or of 0.5e-10 m³/C, if that is more), for assumed scattering: in the main method, finer meshes and sheets moved about 4,000 metals' tensors at 0 K by a median 0.3%, about one in 100 by over 10%, and the worst by 56%. Our own sum over the triangles stands in for the orbits where the usual sheets failed, where ρλ differs over tenfold between directions, or where the tensors at 0 and 295 K lie very far apart. In PBEsol, VASP with BoltzTraP2 repeated 131 cells of up to 8 atoms within a median 2.5% for equal paths and 5% for equal times, though a tenth were over about 20% off, and the worst 73%. The finer settings moved the mean transverse magnetoresistance at 100 T nm by a median 0.3% of itself and up to 20%, where it's over 0.001%. HSE06's k-mesh is twice as coarse as the others', and neither it nor the phonons' meshes were tested.", "lab_check": "Our Hall coefficients missed their lab check, which was fixed beforehand for equal paths. In 15 nonmagnetic compounds at room temperature, two of them silicides and none an aluminide, the main method's differed from the measured ones by a median 59%, with one sign wrong, and 5 of 14 elements' signs were wrong too. For equal times the compounds' differed by 57%, with no sign wrong. With the phonons' own scattering they differed by 39%, with no sign wrong, in the 14 that gave a value. Most of the measurements are of films or were read off figures, and three doubtful ones were left out. Other studies of three of our worst misses, which we looked for only afterwards, differ from those used by up to tenfold and lie nearer to ours, so these figures may overstate our errors up to twofold.", "series": ["Crystals in Immm with 2 Al, 2 Ge and 1+2 X in the primitive cell: Hall coefficients", "Crystals in Immm with 2 Al, 1+2 Ba and 2 X in the primitive cell: Hall coefficients"], "doubts": ["Some of these results are doubtful; see the notes after them."], "with_the_phonons'_scattering": "Its phonons weren't calculated, so its stability is unchecked too.", "Hall_coefficient_at_295_K_for_assumed_scattering_1e-10_m3_C": {"r²SCAN": {"equal_mean_free_paths": {"field along a": 29.1, "field along b": -16.9, "field along c": -1.19, "mean": 3.67}, "equal_relaxation_times": {"field along a": 45.4, "field along b": -6.44, "field along c": 3.63, "mean": 14.2}}, "PBEsol": {"equal_mean_free_paths": {"field along a": 31.3, "field along b": -1.52, "field along c": 1.84, "mean": 10.5}, "equal_relaxation_times": {"field along a": 42.5, "field along b": 0.304, "field along c": 1.38, "mean": 14.7}}, "LAK": {"equal_mean_free_paths": {"field along a": 24.9, "field along b": -24.0, "field along c": -2.56, "mean": -0.55}, "equal_relaxation_times": {"field along a": 45.7, "field along b": -9.69, "field along c": 5.1, "mean": 13.7}}, "HSE06": {"equal_mean_free_paths": {"field along a": 24.1, "field along b": -22.4, "field along c": -2.75, "mean": -0.377}, "equal_relaxation_times": {"field along a": 41.9, "field along b": -8.3, "field along c": 4.77, "mean": 12.8}}, "r²SCAN with spin–orbit coupling": {"equal_mean_free_paths": {"field along a": 28.7, "field along b": -17.4, "field along c": -1.11, "mean": 3.41}, "equal_relaxation_times": {"field along a": 44.9, "field along b": -6.57, "field along c": 3.73, "mean": 14.0}}}, "its_mean_for_equal_paths": {"sign": "The methods disagree on its sign.", "range_across_methods_1e-10_m3_C": 11.1, "as_percent_of_their_mean_size": 300.0, "equal_times_give_the_opposite_sign_in": ["LAK", "HSE06"]}, "from_that_mean": {"r²SCAN": {"sign": "as of holes", "Hall_density_1e22_per_cm3": 1.7, "Hall_density_per_atom": 0.546, "Hall_mobility_for_each_nm_of_path_cm2_V_s": 0.819}, "PBEsol": {"sign": "as of holes", "Hall_density_1e22_per_cm3": 0.592, "Hall_density_per_atom": 0.19, "Hall_mobility_for_each_nm_of_path_cm2_V_s": 2.51}, "r²SCAN with spin–orbit coupling": {"sign": "as of holes", "Hall_density_1e22_per_cm3": 1.83, "Hall_density_per_atom": 0.588, "Hall_mobility_for_each_nm_of_path_cm2_V_s": 0.76}}, "by_band_in_r²SCAN_for_equal_paths": {"about": "The bands near the Fermi level, upwards in energy, but for those with next to no part. Two that a screw axis sticks together on a face of the zone count as one.", "bands": [{"percent_of_the_conductivity": 51.2, "part_of_the_mean_Hall_coefficient_1e-10_m3_C": 7.29}, {"percent_of_the_conductivity": 48.8, "part_of_the_mean_Hall_coefficient_1e-10_m3_C": -3.61}, {"percent_of_the_conductivity": 0.0, "part_of_the_mean_Hall_coefficient_1e-10_m3_C": -0.006}]}, "magnetoresistance": {"about": "The rise of the resistivity in a field, in % and to no finer than 0.001, for equal paths. It depends only on the field times the path. A mean is over fields and currents along x, y and z. These values have no lab check.", "transverse_mean": {"r²SCAN": {"100 T nm": 1.0, "1000 T nm": 43.0}, "PBEsol": {"100 T nm": 1.4, "1000 T nm": 48.0}, "LAK": {"100 T nm": 0.94, "1000 T nm": 42.0}, "HSE06": {"100 T nm": 0.98, "1000 T nm": 43.0}, "r²SCAN with spin–orbit coupling": {"100 T nm": 1.0, "1000 T nm": 43.0}}, "longitudinal_mean": {"r²SCAN": {"100 T nm": 0.35, "1000 T nm": 5.1}, "PBEsol": {"100 T nm": 0.47, "1000 T nm": 6.0}, "LAK": {"100 T nm": 0.27, "1000 T nm": 4.9}, "HSE06": {"100 T nm": 0.3, "1000 T nm": 5.1}, "r²SCAN with spin–orbit coupling": {"100 T nm": 0.34, "1000 T nm": 5.1}}, "in_r²SCAN_at_100_T_nm": {"field along x": {"current along x": 0.037, "current along y": 0.19, "current along z": 2.1}, "field along y": {"current along x": 0.17, "current along y": 0.098, "current along z": 1.8}, "field along z": {"current along x": 0.78, "current along y": 1.3, "current along z": 0.9}}}, "Fermi_surface": {"r²SCAN": {"rho_lambda_1e-16_ohm_m2": {"along a": 23.9, "along b": 43.5, "along c": 464.0, "mean": 44.8}, "mean_speed_1e5_m_s": 3.87, "ballistic_conductance_1e15_S_m2": {"(001)": 0.0461, "(100)": 0.241, "(010)": 0.158, "(110)": 0.224, "(101)": 0.235, "(011)": 0.153, "(111)": 0.221}}, "PBEsol": {"rho_lambda_1e-16_ohm_m2": {"along a": 21.3, "along b": 45.3, "along c": 422.0, "mean": 42.0}, "mean_speed_1e5_m_s": 3.64, "ballistic_conductance_1e15_S_m2": {"(001)": 0.0522, "(100)": 0.268, "(010)": 0.157, "(110)": 0.241, "(101)": 0.262, "(011)": 0.153, "(111)": 0.238}}, "LAK": {"rho_lambda_1e-16_ohm_m2": {"along a": 25.8, "along b": 43.7, "along c": 432.0, "mean": 46.9}, "mean_speed_1e5_m_s": 3.89, "ballistic_conductance_1e15_S_m2": {"(001)": 0.0454, "(100)": 0.226, "(010)": 0.155, "(110)": 0.212, "(101)": 0.221, "(011)": 0.151, "(111)": 0.21}}, "HSE06": {"rho_lambda_1e-16_ohm_m2": {"along a": 25.8, "along b": 42.1, "along c": 477.0, "mean": 46.4}, "mean_speed_1e5_m_s": 4.36, "ballistic_conductance_1e15_S_m2": {"(001)": 0.0445, "(100)": 0.226, "(010)": 0.161, "(110)": 0.214, "(101)": 0.221, "(011)": 0.156, "(111)": 0.212}}, "r²SCAN with spin–orbit coupling": {"rho_lambda_1e-16_ohm_m2": {"along a": 24.0, "along b": 43.6, "along c": 466.0, "mean": 44.9}, "mean_speed_1e5_m_s": 3.86, "ballistic_conductance_1e15_S_m2": {"(001)": 0.046, "(100)": 0.24, "(010)": 0.158, "(110)": 0.223, "(101)": 0.235, "(011)": 0.153, "(111)": 0.22}}}, "at_0_K": {"Hall_coefficient_1e-10_m3_C": {"r²SCAN": {"equal_mean_free_paths": {"field along a": 26.3, "field along b": -14.3, "field along c": -3.88, "mean": 2.72}, "equal_relaxation_times": {"field along a": 42.6, "field along b": -7.26, "field along c": 2.68, "mean": 12.7}}, "PBEsol": {"equal_mean_free_paths": {"field along a": 31.3, "field along b": -1.43, "field along c": -1.76, "mean": 9.38}, "equal_relaxation_times": {"field along a": 46.6, "field along b": 0.166, "field along c": 0.709, "mean": 15.8}}, "LAK": {"equal_mean_free_paths": {"field along a": 23.7, "field along b": -24.6, "field along c": -4.09, "mean": -1.68}, "equal_relaxation_times": {"field along a": 42.4, "field along b": -11.5, "field along c": 4.33, "mean": 11.7}}, "HSE06": {"equal_mean_free_paths": {"field along a": 24.1, "field along b": -20.5, "field along c": -4.09, "mean": -0.14}, "equal_relaxation_times": {"field along a": 39.6, "field along b": -9.58, "field along c": 4.12, "mean": 11.4}}, "r²SCAN with spin–orbit coupling": {"equal_mean_free_paths": {"field along a": 26.0, "field along b": -14.8, "field along c": -3.91, "mean": 2.43}, "equal_relaxation_times": {"field along a": 42.2, "field along b": -7.48, "field along c": 2.78, "mean": 12.5}}}, "largest_change_of_a_component_with_finer_meshes_and_sheets_in_r²SCAN": {"equal_mean_free_paths": {"1e-10_m3_C": 0.077, "percent_of_the_largest_component": 0.3}, "equal_relaxation_times": {"1e-10_m3_C": 0.14, "percent_of_the_largest_component": 0.3}}}, "copper_calculated_likewise": {"Hall_coefficient_at_295_K_1e-10_m3_C": {"with_the_phonons'_scattering": {"r²SCAN": -0.399, "PBEsol": -0.389, "RPBE": -0.477}, "equal_mean_free_paths": {"r²SCAN": -0.357, "PBEsol": -0.358, "LAK": -0.35, "HSE06": -0.375}, "equal_relaxation_times": {"r²SCAN": -0.452, "PBEsol": -0.453, "LAK": -0.444, "HSE06": -0.472}}, "transverse_magnetoresistance_at_100_T_nm_percent": {"r²SCAN": 0.027, "PBEsol": 0.027, "LAK": 0.027, "HSE06": 0.028}}, "structure_in_r²SCAN": {"conventional_cell": {"lengths_A": [4.3486, 5.1618, 20.0234], "angles_deg": [90.0, 90.0, 90.0]}, "primitive_vectors_A": [[-2.1743, 2.5809, 10.0117], [2.1743, -2.5809, 10.0117], [2.1743, 2.5809, -10.0117]], "fractional_sites": [["Ba", 0.0, 0.0, 0.0], ["Ba", 0.184, 0.684, 0.5], ["Ba", 0.816, 0.316, 0.5], ["Al", 0.4354, 0.4354, 0.0], ["Al", 0.5646, 0.5646, 0.0], ["Ge", 0.3652, 0.8652, 0.5], ["Ge", 0.6348, 0.1348, 0.5]]}, "notes_on_the_results": {"doubts": ["For a field along at least one axis, the Hall coefficient's sign depends on the scattering.", "In r²SCAN its ρλ differs 19-fold between directions, so a polycrystal's Hall coefficient can lie far from this mean."]}, "run_times": ["relaxation of the crystal in our DFT code, with no result as it ran out of memory: 670 s on 32 vCPUs (Intel Xeon).", "r²SCAN relaxation of the crystal, with a search for lower electronic states, in our DFT code (7 atoms): 105 s on one H100.", "r²SCAN Fermi sheets at 295 K, with their orbits in a magnetic field, in our DFT code (7 atoms): 47 s on 16 vCPUs (AMD EPYC).", "r²SCAN Fermi sheets at 0 K, with their orbits in a magnetic field, in our DFT code, 2 runs (7 atoms): 75 to 146 s each on 16 vCPUs (Intel Xeon).", "PBEsol Fermi sheets at 295 K, with their orbits in a magnetic field, in our DFT code (7 atoms): 45 s on 16 vCPUs (AMD EPYC).", "PBEsol Fermi sheets at 0 K, with their orbits in a magnetic field, in our DFT code (7 atoms): 37 s on 16 vCPUs (Intel Xeon).", "LAK Fermi sheets at 295 K, with their orbits in a magnetic field, in our DFT code (7 atoms): 105 s on 16 vCPUs (AMD EPYC 9755).", "LAK Fermi sheets at 0 K, with their orbits in a magnetic field, in our DFT code (7 atoms): 50 s on 16 vCPUs (AMD EPYC).", "HSE06 Fermi sheets at 295 K, with their orbits in a magnetic field, in our DFT code (7 atoms): 227 s on 16 vCPUs (Intel Xeon).", "HSE06 Fermi sheets at 0 K, with their orbits in a magnetic field, in our DFT code (7 atoms): 100 s on 16 vCPUs (Intel Xeon).", "r²SCAN with spin–orbit coupling Fermi sheets at 295 K, with their orbits in a magnetic field, in our DFT code (7 atoms): 293 s on 16 vCPUs (Intel Xeon).", "r²SCAN with spin–orbit coupling Fermi sheets at 0 K, with their orbits in a magnetic field, in our DFT code (7 atoms): 116 s on 16 vCPUs (AMD EPYC).", "r²SCAN Fermi sheets at 295 K, for the sum over their triangles, in our DFT code (7 atoms): 198 s on 16 vCPUs (Intel Xeon).", "PBEsol Fermi sheets at 295 K, for the sum over their triangles, in our DFT code (7 atoms): 206 s on 16 vCPUs (Intel Xeon).", "LAK Fermi sheets at 295 K, for the sum over their triangles, in our DFT code (7 atoms): 137 s on 16 vCPUs (AMD EPYC).", "HSE06 Fermi sheets at 295 K, for the sum over their triangles, in our DFT code (7 atoms): 241 s on 16 vCPUs (AMD EPYC).", "r²SCAN with spin–orbit coupling Fermi sheets at 295 K, for the sum over their triangles, in our DFT code (7 atoms): 704 s on 16 vCPUs (AMD EPYC).", "r²SCAN Fermi sheets at 0 K, for the sum over their triangles, in our DFT code (7 atoms): 93 s on 16 vCPUs (AMD EPYC)."]}